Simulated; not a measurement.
{"formula": "Y3NiSe2", "space_group": "Immm", "property": "altermagnetism and spin splitting", "method": {"name": "r²SCAN", "program": "dft", "known_error": "Its classing of a given order agreed with a second analysis for all 137 antiferromagnets in our tests, so it is as sure as the calculated order and structure."}, "caution": "The crystal's structure or ground state is in some doubt; see the notes after the results.", "structure": {"cell": {"a": 3.926, "b": 5.766, "c": 12.577}, "sites": [["Y", "2a", 0, 0, 0], ["Y", "4i", 0, 0, 0.3526], ["Ni", "2d", 0.5, 0, 0.5], ["Se", "4j", 0.5, 0, 0.1733]], "relaxed_in": "r²SCAN", "starting_structure": "a calculated one from the Alexandria database"}, "values": {"is_altermagnet": false, "largest_spin_moment_within_a_sphere_μB": 0.17}, "ground_state": {"method": "r²SCAN", "program": "dft", "energy_above_hull_meV_per_atom": 78, "magnetic_order": "antiferromagnetic"}, "notes_on_the_results": {"notes": ["In the calculated order, spins are opposed in all of the Ni–Y1 pairs at 2.88 Å and in all of the Ni–Ni pairs at 3.93 Å. An element's sites are numbered as they come in the structure. The real crystal's pattern can be another.", "It isn't an altermagnet, since a translation takes one spin's atoms to the other's, which makes the two spins' bands the same at every k-point. None of the orders that were searched is one.", "The remaining notes are on the crystal's structure and ground state.", "Only some starts reach its moments, and DFT often gives such a metal moments that the real one lacks, so this one's may not be real."]}}